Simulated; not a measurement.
{"formula": "TiNiGe", "space_group": "Pnma", "property": "shifts of the vibrations at Γ with pressure", "method": {"name": "harmonic modes at Γ, from force constants by perturbation theory in r²SCAN, in cells with 2% less and more volume, with the shape and atoms relaxed", "program": "The DFT code, with our own scripts for the modes and their slopes", "known_error": "In our only test on a metal, Sb, the slope was nearly twice the measured one, while in 14 insulators without moments, half of 62 measured slopes, all under 10 cm⁻¹ per GPa, were met within 0.4."}, "notes": ["A Grüneisen parameter is −d ln ν/d ln V, and a slope is that times the frequency over the bulk modulus, both at zero pressure and 0 K.", "In our tests, two codes' Grüneisen parameters differed by up to 0.15 for lines above 170 cm⁻¹, and mostly by up to 0.4 for those from 90 to 150, and none under 90 was compared. For a line near 90 cm⁻¹ that pressure softens fast, they were −5.9 and −4.4.", "In our tests on 20 non-magnetic metals in r²SCAN, 1.5 times the k-points along each axis changed the highest line's Grüneisen parameter by 3% or less in 18, and by 10 and 14% in the other two.", "The k-points can move a metal's low modes far: in our tests a denser mesh raised one by half in one metal, and made a large imaginary one real in another.", "The remaining notes are on the crystal's structure and ground state.", "A real form can lie above another if it is made at high pressure or temperature. DFT can also misrank two forms, as r²SCAN puts rutile above anatase, and hcp Co above bcc."], "caution": "Some of these results are doubtful; see the notes after them.", "structure": {"cell": {"a": 6.231, "b": 3.723, "c": 7.092}, "sites": [["Ti", "4c", 0.0246, 0.25, 0.1874], ["Ni", "4c", 0.1374, 0.25, 0.56], ["Ge", "4c", 0.2575, 0.25, 0.8796]], "relaxed_in": "r²SCAN", "starting_structure": "a calculated one from the Materials Project"}, "values": {"highest_mode_slope_cm-1_per_GPa": 3.5, "highest_mode_gruneisen_parameter": 1.92, "least_gruneisen_parameter_of_modes_from_50_cm-1": 1.2, "modes": [{"frequency_cm-1": 111, "symmetry": "B1g", "allowed_in": "Raman", "gruneisen_parameter": 1.7, "slope_cm-1_per_GPa": 1.1, "kinetic_energy_and_motion": "Ge 49%, Ti 26%, Ni 25%"}, {"frequency_cm-1": 114, "symmetry": "Ag", "allowed_in": "Raman", "gruneisen_parameter": 1.3, "slope_cm-1_per_GPa": 0.9, "kinetic_energy_and_motion": "Ge 58%, Ti 25%, Ni 17%"}, {"frequency_cm-1": 125, "symmetry": "Au", "allowed_in": "neither Raman nor infrared", "gruneisen_parameter": 1.9, "slope_cm-1_per_GPa": 1.4, "kinetic_energy_and_motion": "Ni 66%, Ge 33%"}, {"frequency_cm-1": 140, "symmetry": "B1u", "allowed_in": "infrared", "gruneisen_parameter": 1.3, "slope_cm-1_per_GPa": 1.1, "kinetic_energy_and_motion": "Ni 46%, Ge 42%"}, {"frequency_cm-1": 140, "symmetry": "Ag", "allowed_in": "Raman", "gruneisen_parameter": 1.2, "slope_cm-1_per_GPa": 1.0, "kinetic_energy_and_motion": "Ge 51%, Ni 34%, Ti 16%"}, {"frequency_cm-1": 152, "symmetry": "B3u", "allowed_in": "infrared", "gruneisen_parameter": 1.5, "slope_cm-1_per_GPa": 1.3, "kinetic_energy_and_motion": "Ni 40%, Ge 39%, Ti 21%"}, {"frequency_cm-1": 153, "symmetry": "B3g", "allowed_in": "Raman", "gruneisen_parameter": 1.9, "slope_cm-1_per_GPa": 1.7, "kinetic_energy_and_motion": "Ni 56%, Ge 44%"}, {"frequency_cm-1": 162, "symmetry": "B2g", "allowed_in": "Raman", "gruneisen_parameter": 1.5, "slope_cm-1_per_GPa": 1.4, "kinetic_energy_and_motion": "Ge 55%, Ni 26%, Ti 19%"}, {"frequency_cm-1": 193, "symmetry": "B2g", "allowed_in": "Raman", "gruneisen_parameter": 1.57, "slope_cm-1_per_GPa": 1.8, "kinetic_energy_and_motion": "Ge 46%, Ni 37%, Ti 17%"}, {"frequency_cm-1": 203, "symmetry": "B1u", "allowed_in": "infrared", "gruneisen_parameter": 1.97, "slope_cm-1_per_GPa": 2.3, "kinetic_energy_and_motion": "Ni 64%, Ti 20%, Ge 15%; stretches Ni–Ge"}, {"frequency_cm-1": 210, "symmetry": "B2u", "allowed_in": "infrared", "gruneisen_parameter": 2.29, "slope_cm-1_per_GPa": 2.8, "kinetic_energy_and_motion": "Ni 56%, Ti 42%"}, {"frequency_cm-1": 211, "symmetry": "B1g", "allowed_in": "Raman", "gruneisen_parameter": 1.87, "slope_cm-1_per_GPa": 2.3, "kinetic_energy_and_motion": "Ni 57%, Ti 43%"}, {"frequency_cm-1": 212, "symmetry": "Ag", "allowed_in": "Raman", "gruneisen_parameter": 1.76, "slope_cm-1_per_GPa": 2.2, "kinetic_energy_and_motion": "Ni 82%; stretches Ni–Ge"}, {"frequency_cm-1": 213, "symmetry": "B3u", "allowed_in": "infrared", "gruneisen_parameter": 1.91, "slope_cm-1_per_GPa": 2.4, "kinetic_energy_and_motion": "Ni 47%, Ti 43%"}, {"frequency_cm-1": 217, "symmetry": "B2g", "allowed_in": "Raman", "gruneisen_parameter": 2.03, "slope_cm-1_per_GPa": 2.6, "kinetic_energy_and_motion": "Ni 92%; stretches Ni–Ge"}, {"frequency_cm-1": 219, "symmetry": "Au", "allowed_in": "neither Raman nor infrared", "gruneisen_parameter": 2.03, "slope_cm-1_per_GPa": 2.6, "kinetic_energy_and_motion": "Ti 91%"}, {"frequency_cm-1": 226, "symmetry": "Ag", "allowed_in": "Raman", "gruneisen_parameter": 2.09, "slope_cm-1_per_GPa": 2.8, "kinetic_energy_and_motion": "Ti 68%, Ni 31%"}, {"frequency_cm-1": 228, "symmetry": "B3g", "allowed_in": "Raman", "gruneisen_parameter": 2.07, "slope_cm-1_per_GPa": 2.8, "kinetic_energy_and_motion": "Ti 94%"}, {"frequency_cm-1": 229, "symmetry": "B3u", "allowed_in": "infrared", "gruneisen_parameter": 2.07, "slope_cm-1_per_GPa": 2.8, "kinetic_energy_and_motion": "Ni 47%, Ti 41%"}, {"frequency_cm-1": 245, "symmetry": "B2g", "allowed_in": "Raman", "gruneisen_parameter": 1.72, "slope_cm-1_per_GPa": 2.5, "kinetic_energy_and_motion": "Ge 54%, Ni 38%; stretches Ni–Ge"}, {"frequency_cm-1": 257, "symmetry": "B2g", "allowed_in": "Raman", "gruneisen_parameter": 1.82, "slope_cm-1_per_GPa": 2.7, "kinetic_energy_and_motion": "Ti 89%"}, {"frequency_cm-1": 257, "symmetry": "B3u", "allowed_in": "infrared", "gruneisen_parameter": 1.95, "slope_cm-1_per_GPa": 2.9, "kinetic_energy_and_motion": "Ge 55%, Ni 26%, Ti 19%; stretches Ni–Ge"}, {"frequency_cm-1": 267, "symmetry": "B1u", "allowed_in": "infrared", "gruneisen_parameter": 1.92, "slope_cm-1_per_GPa": 3.0, "kinetic_energy_and_motion": "Ti 43%, Ni 33%, Ge 23%; stretches Ni–Ge"}, {"frequency_cm-1": 270, "symmetry": "B1u", "allowed_in": "infrared", "gruneisen_parameter": 1.75, "slope_cm-1_per_GPa": 2.8, "kinetic_energy_and_motion": "Ti 59%, Ge 38%"}, {"frequency_cm-1": 273, "symmetry": "Au", "allowed_in": "neither Raman nor infrared", "gruneisen_parameter": 1.73, "slope_cm-1_per_GPa": 2.8, "kinetic_energy_and_motion": "Ge 59%, Ni 33%; stretches Ni–Ge"}, {"frequency_cm-1": 284, "symmetry": "B3g", "allowed_in": "Raman", "gruneisen_parameter": 1.75, "slope_cm-1_per_GPa": 2.9, "kinetic_energy_and_motion": "Ge 53%, Ni 41%; stretches Ni–Ge"}, {"frequency_cm-1": 288, "symmetry": "Ag", "allowed_in": "Raman", "gruneisen_parameter": 1.94, "slope_cm-1_per_GPa": 3.3, "kinetic_energy_and_motion": "Ge 48%, Ni 33%, Ti 19%; stretches Ni–Ge"}, {"frequency_cm-1": 288, "symmetry": "B3u", "allowed_in": "infrared", "gruneisen_parameter": 1.68, "slope_cm-1_per_GPa": 2.8, "kinetic_energy_and_motion": "Ti 48%, Ge 45%"}, {"frequency_cm-1": 297, "symmetry": "B2g", "allowed_in": "Raman", "gruneisen_parameter": 1.97, "slope_cm-1_per_GPa": 3.4, "kinetic_energy_and_motion": "Ti 59%, Ge 36%"}, {"frequency_cm-1": 298, "symmetry": "B1u", "allowed_in": "infrared", "gruneisen_parameter": 1.76, "slope_cm-1_per_GPa": 3.1, "kinetic_energy_and_motion": "Ge 41%, Ti 39%, Ni 20%; stretches Ni–Ge"}, {"frequency_cm-1": 300, "symmetry": "B2u", "allowed_in": "infrared", "gruneisen_parameter": 1.7, "slope_cm-1_per_GPa": 3.0, "kinetic_energy_and_motion": "Ge 57%, Ti 32%; stretches Ni–Ge"}, {"frequency_cm-1": 302, "symmetry": "Ag", "allowed_in": "Raman", "gruneisen_parameter": 1.83, "slope_cm-1_per_GPa": 3.2, "kinetic_energy_and_motion": "Ti 59%, Ge 38%"}, {"frequency_cm-1": 313, "symmetry": "B1g", "allowed_in": "Raman", "gruneisen_parameter": 1.92, "slope_cm-1_per_GPa": 3.5, "kinetic_energy_and_motion": "Ge 50%, Ti 32%, Ni 18%; stretches Ni–Ge"}], "bulk_modulus_GPa": 171, "percent_change_of_axes_for_1_percent_of_volume": {"a": 0.39, "b": 0.33, "c": 0.28}}, "ground_state": {"method": "r²SCAN", "program": "dft", "energy_above_hull_meV_per_atom": 48, "magnetic_order": "none"}, "notes_on_the_results": {"notes": ["If it's really a metal, free electrons largely hide the infrared lines.", "A separate calculation of its harmonic spectrum, by frozen waves, found no imaginary mode at its own wavevectors.", "The remaining notes are on the crystal's structure and ground state.", "The crystal lies 48 meV per atom above another structure of this formula, one built by analogy with a form of TiPtGe, in space group F-43m."]}, "run_times": {"this_property": ["r²SCAN relaxation in a fixed cell, 6 runs (12 atoms, 540 k-points): from 13 s (2 steps) to 37 s (4 steps) on 16 vCPUs, summing to 2.2 min.", "r²SCAN DFPT Γ-point phonons with their ground state, 3 runs (12 atoms, 540 k-points): 34 to 42 min each on 16 vCPUs (AMD EPYC), summing to 1.9 h.", "Together these used 31 vCPU-hours."]}}